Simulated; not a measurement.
{"formula": "RbLi3Zn4F12", "space_group": "Im-3", "property": "Bader charges", "method": {"name": "r²SCAN, with Bader's analysis of the density", "program": "our DFT code", "known_error": "In our tests on over 100 crystals, our DFT code's and VASP's mean charges of an element differed by 0.01 e in the median, and by about 0.3 e at most, in perchlorates, where our DFT code's match a calculation with all the electrons."}, "notes": ["A Bader charge is not an oxidation state: in a salt it's usually smaller, and in an alloy it also counts how the atoms share the space.", "Our own script averages the atoms' charges, and gives any maximum of the density on a bond between two like atoms of a non-metal or metalloid to those atoms.", "The remaining notes are on the crystal's structure and ground state.", "The gap of a halide in r²SCAN is typically 25 to 35% too narrow, by our tests."], "values": {"mean_charges_e": {"Rb": 0.89, "Li": 0.93, "Zn": 1.51, "F": -0.81}, "mean_basin_volumes_Å3": {"Rb": 18.6, "Li": 3.4, "Zn": 8.5, "F": 13.3}}, "structure": {"cell": {"a": 7.642}, "sites": [["Rb", "2a", 0, 0, 0], ["Li", "6b", 0, 0.5, 0.5], ["Zn", "8c", 0.25, 0.25, 0.25], ["F", "24g", 0, 0.1822, 0.3152]], "relaxed_in": "r²SCAN", "starting_structure": "a calculated one from the Alexandria database"}, "ground_state": {"method": "r²SCAN", "program": "our DFT code", "energy_above_hull_meV_per_atom": 44, "magnetic_order": "none"}, "run_times": {"this_property": ["Our DFT code, r²SCAN single point with Bader charges (20 atoms, 6×6×6 k-mesh): 17 s on 4 vCPUs (Intel Xeon)."]}}